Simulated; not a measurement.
{"formula": "Na2TiO2F", "space_group": "C2/m", "property": "magnetic ground state among collinear orders", "method": {"name": "r²SCAN+U (U = 1.4 eV on Ti)", "program": "dft", "known_error": "On oxides and halides with a U in our tests, it told rightly whether a magnet has a net moment or is an antiferromagnet in 158 of 184, missed measured ordered moments by 0.3 μB on average, and gave an order to 10 of 11 that really have none. Its competing phases and elements may have used any of our builds. Put on one zero, their energies agreed within 0.13 meV per atom in nine of ten, but about one magnetic run in fifty ended in another state."}, "notes": ["The moments are spins alone, and a site's is that within a sphere whose radius is about 0.4 of its atom's shortest bond.", "A U can give moments to a compound with one d electron that really has none, as it does the metal SrVO₃, and VO₂, whose ions really pair.", "With a U, an order of the d orbitals can distort a crystal far more than it really does."], "caution": "Some of these results are doubtful; see the notes after them.", "structure": {"cell": {"a": 5.364, "b": 3.148, "c": 16.038, "beta": 90.3}, "sites": [["Na", "2a", 0, 0, 0], ["Na", "2c", 0, 0, 0.5], ["Na", "4i", 0.328, 0, 0.3297], ["Ti", "4i", 0.3361, 0, 0.8351], ["O", "4i", 0.0106, 0, 0.7694], ["O", "4i", 0.3383, 0, 0.0992], ["F", "4i", 0.3361, 0, 0.5851]], "relaxed_in": "r²SCAN+U (U = 1.4 eV on Ti)", "starting_structure": "a calculated one, made by putting other elements into a structure from the Materials Project or the Crystallography Open Database and relaxing it with the learned potential PET-OMat"}, "values": {"magnetic_order": "antiferromagnetic", "kind_of_order_is_decided_in_this_method": true, "net_moment_μB_per_formula_unit": 0.0, "site_moments_μB": {"Ti": [0.69, -0.69]}, "list_of_orders": [{"order": "the ground state's order (spins opposed in 2/3 of the Ti–Ti pairs at 3.12 Å, 2/3 at 5.40 Å, 2/3 at 5.59 Å and 2/3 at 10.91 Å)", "energy_meV_per_magnetic_atom": -7.2}, {"order": "spins opposed in 2/3 of the Ti–Ti pairs at 3.12 Å, 2/3 at 5.40 Å, 2/3 at 5.59 Å and 1/3 at 10.91 Å", "energy_meV_per_magnetic_atom": -7.2}, {"order": "spins opposed in 2/3 of the Ti–Ti pairs at 3.12 Å, 2/3 at 5.40 Å, 1/3 at 5.59 Å and 1/3 at 10.91 Å", "energy_meV_per_magnetic_atom": -7.1}, {"order": "spins opposed in 2/3 of the Ti–Ti pairs at 3.12 Å, 2/3 at 5.40 Å, 1/3 at 5.59 Å and 2/3 at 10.91 Å", "energy_meV_per_magnetic_atom": -7.1}, {"order": "parallel spins", "energy_meV_per_magnetic_atom": 0}]}, "ground_state": {"method": "r²SCAN+U", "program": "dft", "energy_above_hull_meV_per_atom": 5}, "notes_on_the_results": {"notes": ["By their coarse meshes of k-points, the list's energies can be several meV off.", "The crystal's relaxation began in space group P-3m1 with 12 atoms in the primitive cell, and didn't keep that symmetry.", "Spins are opposed in all of the Ti–Ti pairs at 3.11 Å and in none at 3.15 Å. The spins form alternating (1 0 −1) layers, 2.5 Å apart.", "This is the lowest state found from 11 collinear starts. The list's distances and energies, per Ti, are from rougher runs with fewer k-points, on the structure relaxed from parallel spins. With the two compared states relaxed and with the full k-points, this state lies 19.0 meV per Ti below parallel spins. The list leaves out further states, from −6.1 up.", "This order ends lower than in the list, after a relaxation that shifts atoms by up to 0.06 Å.", "The electrons with a U may settle in several states, and this is the lowest that a search found in this cell. The orbitals with a U have less symmetry than the starting structure, and the atoms were free to follow. A run that starts from free atoms' orbitals, with high parallel spins, ends instead in a metal. That lies 17 meV per atom above the lowest state that a search of the orbitals finds, with both on a starting guess that a learned potential had relaxed and DFT hadn't."]}}